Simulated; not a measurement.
{"formula": "TiSb3(PO4)6", "space_group": "R3", "property": "magnetic ground state among collinear orders", "method": {"name": "r²SCAN+U (U = 1.4 eV on Ti)", "program": "dft", "known_error": "On oxides and halides with a U in our tests, it told rightly whether a magnet has a net moment or is an antiferromagnet in 158 of 184, missed measured ordered moments by 0.3 μB on average, and gave an order to 10 of 11 that really have none. Its competing phases and elements may have used one too. Put on one zero, their energies agreed within 0.13 meV per atom in nine of ten, but about one magnetic run in fifty ended in another state."}, "notes": ["The moments are spins alone, and a site's is that within a sphere whose radius is about 0.4 of its atom's shortest bond.", "A label such as Sb3 counts that element's sites, in the structure's order.", "The values with spin–orbit coupling rest on a further run, with no atom moved and the spins started along c. All the others leave it out."], "caution": "Some of these results are doubtful; see the notes after them.", "values": {"magnetic_order": "antiferromagnetic", "kind_of_order_is_decided_in_this_method": false, "net_moment_μB_per_formula_unit": 0.0, "site_moments_μB": {"Sb3": [0.19, -0.19], "O5": [0.06, -0.06], "O6": [0.08, -0.08]}, "with_spin_orbit": {"sizes_of_spin_moments_μB": {"Sb": {"from": 0.0, "to": 0.19}}}, "without_it_on_the_same_k_points": {"sizes_of_spin_moments_μB": {"Sb": {"from": 0.0, "to": 0.19}}}, "list_of_orders": [{"order": "the ground state's order (spins opposed in 2/3 of the Sb3–Sb3 pairs at 8.34 Å and 2/3 at 9.00 Å)", "energy_meV_per_magnetic_atom": -5.6}, {"order": "spins opposed in 2/3 of the Sb3–Sb3 pairs at 8.34 Å and 1/3 at 9.00 Å", "energy_meV_per_magnetic_atom": -5.1}, {"order": "spins opposed in none of the Sb3–Sb3 pairs at 8.34 Å and all at 9.00 Å", "energy_meV_per_magnetic_atom": -2.0}, {"order": "parallel spins", "energy_meV_per_magnetic_atom": 0}]}, "structure": {"cell": {"a": 8.339, "c": 22.814}, "sites": [["Ti", "3a", 0, 0, -0.0005], ["Sb", "3a", 0, 0, 0.2038], ["Sb", "3a", 0, 0, 0.5068], ["Sb", "3a", 0, 0, 0.7146], ["P", "9b", 0.0007, 0.7108, 0.6053], ["P", "9b", 0.0073, 0.2917, 0.1067], ["O", "9b", 0.0193, 0.8258, 0.9489], ["O", "9b", 0.0161, 0.2001, 0.0503], ["O", "9b", 0.0731, 0.8562, 0.2526], ["O", "9b", 0.0838, 0.8622, 0.5567], ["O", "9b", 0.1531, 0.7054, 0.3282], ["O", "9b", 0.1598, 0.4484, 0.4363], ["O", "9b", 0.1887, 0.4448, 0.8229], ["O", "9b", 0.2067, 0.4445, 0.1238]], "relaxed_in": "r²SCAN+U (U = 1.4 eV on Ti)", "starting_structure": "a calculated one from the Alexandria database"}, "ground_state": {"method": "r²SCAN+U", "program": "dft", "energy_above_hull_meV_per_atom": 20}, "notes_on_the_results": {"notes": ["A second start reached a lower form with another magnetic state, so the kind of order isn't decided.", "By their coarse meshes of k-points, the list's energies can be several meV off.", "Started from a learned potential's guess instead, DFT relaxes the crystal into another form, with space group R3 and 13.22 Å³ per atom, which is 4 meV per atom lower. That form is ferromagnetic, with moments of up to 0.70 μB within atomic spheres.", "Spins are opposed in 2/3 of the Sb3–Sb3 pairs at 8.34 Å and in 2/3 at 9.00 Å. The spins form alternating (012) layers, 6.1 Å apart. With its spins parallel, the net moment is 1.00 μB per formula unit, which counts the spin outside the spheres too.", "This is the lowest state found from five collinear starts. The list's distances and energies, per magnetic atom, are from rougher runs with fewer k-points, on the structure relaxed from parallel spins. With the full k-points, and relaxed only where that promised a gain, this state lies 5.6 meV per magnetic atom below parallel spins. Relaxing this order promised next to no gain, so its structure is the one to which the parallel start relaxed. The list leaves out the state without moments, which lies at +106. The atoms that count as magnetic here are 1/3 of the Sb.", "Where a spin is spread over several atoms, as here, the gap in r²SCAN+U was mostly from a tenth to nearly all of HSE06's in our tests."]}}